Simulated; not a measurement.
{"formula": "YCuS2", "space_group": "P2/m", "property": "large polarons", "method": {"name": "r²SCAN, by Fröhlich's model and Feynman's solution of it, from the band masses, the Born charges and the vibrations at Γ", "program": "dft", "known_error": "In our tests on six simple semiconductors and halides, the electrons' coupling lay within 20% of the value that follows from measurements in five (listed by Devreese, arXiv:cond-mat/0004497) and was half of it in CuCl (whose measured phonon we took from memory), and holes, edges of d or f bands and compounds of Pb, Bi or Po weren't tested."}, "notes": ["Masses are in electron masses, at the polar phonons' energy from each band edge, and α is the Fröhlich coupling. The model leaves out short-range forces, which can trap a carrier whatever its α.", "Here k is in the reciprocal vectors of the cell that is given.", "The remaining notes are on the crystal's structure and ground state.", "r²SCAN puts Cu's and Ag's filled d levels too high, so such a compound's gap is typically 0.6 to 1.1 eV too narrow, and can close."], "caution": "Some of these results are doubtful; see the notes after them.", "structure": {"cell": {"a": 6.16, "b": 3.905, "c": 6.794, "beta": 90.45}, "sites": [["Y", "1a", 0, 0, 0], ["Y", "1f", 0, 0.5, 0.5], ["Cu", "2m", 0.3752, 0, 0.327], ["S", "2m", 0.2502, 0, 0.6645], ["S", "2n", 0.2521, 0.5, 0.1719]], "relaxed_in": "r²SCAN", "starting_structure": "a calculated one from the Alexandria database"}, "values": {"electron_frohlich_coupling": 0.834, "electron_polaron_binding_meV": 30, "electron_polaron_mass_m_e": 0.56, "hole_frohlich_coupling": 1.0, "hole_polaron_binding_meV": 36, "hole_polaron_mass_m_e": 1.0, "mean_longitudinal_polar_phonon_meV": 36}, "ground_state": {"method": "r²SCAN", "program": "dft", "energy_above_hull_meV_per_atom": 7, "magnetic_order": "none"}, "notes_on_the_results": {"notes": ["ε∞ is 7.49 and ε₀ is 14.0, and 1/ε∞ − 1/ε₀, as a mean over directions, is 0.0612. The longitudinal polar modes that screen most lie between 29 and 41 meV.", "Electrons, at the zone-boundary point k = (0.5, 0.5, −0.5): the conductivity mass is 0.48, and α uses ⟨√m⟩² = 0.48. Summed over the polar modes, α is 0.83, and with a mean phonon of 36 meV the length √(ħ/2mω) is 14.9 Å. The polaron is bound by 30.2 meV, and its mass is 0.56.", "Holes, at Γ: the conductivity mass is 0.84, and α uses ⟨√m⟩² = 0.72. Summed over the polar modes, α is 1.00, and with a mean phonon of 36 meV the length √(ħ/2mω) is 12.2 Å. The polaron is bound by 36.4 meV, and its mass is 1.0. With the band's anisotropy, the coupling adds to the polaron's mass, to first order, as α = 1.12 would in a round band. By direction and band, the masses run from about 0.34 to 1.3 or more, so one mass stands for them only roughly.", "Each band within 0.12 eV of an edge is calculated out to 0.4 Å⁻¹ from it, and interpolated smoothly between the calculated directions. The conductivity mass is from the carriers' mean squared speed in those bands, by Boltzmann's weights. Their kT is set to two fifths of the phonons' energy, so that a parabolic band's current would be carried at that energy.", "For the coupling and the range of masses, a band is taken as a parabola in each direction, which understates α and the polaron's mass where it flattens further out. Where it doesn't reach the phonons' energy, the parabola is fitted where it comes nearest to that, and is rough. In the coupling, a split-off band counts by its Boltzmann factor at 300 K, or is left out if it's over 0.04 eV away and flat in some direction. A polaron's mass is the conductivity mass times the factor that Feynman's whole solution gives for the ellipsoid that best fits its band.", "With so narrow a calculated gap, ε∞ and a light band's mass can be far off, and the polarons' values with them.", "The remaining notes are on the crystal's structure and ground state.", "The crystal lies 7 meV per atom above another structure of this formula, one from the Materials Project in space group Pnma."]}, "run_times": {"this_property": ["r²SCAN DFPT Γ-point phonons, permittivity and Born charges with their ground state (8 atoms, 90 k-points, further k-points of its own for the field's response): 68 s on 16 vCPUs (Intel Xeon).", "r²SCAN single point with band energies, 2 runs (8 atoms, 60 k-points, bands at 105 k-points): 15 s each on 4 vCPUs (Intel Xeon).", "Together these used 20 vCPU-minutes."]}}